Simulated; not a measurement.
{"subject": "Segregation of Si in place of Ni to the metastable form of the coincidence interface of Si-terminated NiSi2(111) with O-terminated α-quartz SiO2(0001)", "series": ["Guests in place of Ni at the metastable form of the coincidence interface of Si-terminated NiSi2(111) with O-terminated α-quartz SiO2(0001), in which the guest changes", "Si in place of Ni at the interfaces of NiSi2 (fluorite), in which the other material or the faces that meet changes"], "method": "Plane-wave PAW r²SCAN, at a cutoff of 540 eV, with no spin–orbit coupling, zero-point energy or entropy. The periodic cell has 179 sites and one guest for every 0.88 nm² of the interface, 10.1 Å from its images. Its size is fixed, and its second interface, whose atoms are held, is 16.7 Å away across the NiSi2. The learned potential PET-MAD proposed forms at the interface from 40 starts. r²SCAN relaxed 4 of those forms, mostly the likeliest to be lowest. The perfect crystal, in a cell of 96 sites, was searched likewise. A guest beside a vacancy wasn't tried, and a large one may lie lower there. Nor was it tried on the sites of the SiO2 or inside that, where it may lie lower. Relaxations ran to 0.015 eV/Å, looser than the program's default, on 4 k-points with a Gaussian smearing of 0.25 eV. Each energy is a single point on 24 k-points, at a smearing of 0.15 eV, with a search for lower electronic states, extrapolated to no smearing. In those the program solves a few k-points and interpolates to the rest, which isn't its default, and the search's trials take a coarser mesh. The other cells' meshes are about as dense. The other methods are such single points on r²SCAN's lowest structures, scaled to their own volume of NiSi2: PBEsol (510 eV, lengths × 1.0007) and RPBE (510 eV, lengths × 1.0174). Neighbours are an element's atoms up to 1.25 times as far as its nearest. A segregation energy is a form's energy less that of the guest's lowest form in the perfect crystal, so a negative one means that the interface binds it. Whether the guest would dissolve or precipitate isn't tested.", "known_errors": "In our tests on 6 cases at interfaces, twice the area moved the lowest segregation energy by 0.04 eV on average (8% of the mean size, and at most 0.11 eV), and the change in the work of separation by 0.07 eV on average (8% of the mean size, and at most 0.18 eV). Harder searches on other potentials found a form over 0.05 eV lower, in the bulk or at the interface, in none of 20 random cases, and on the faces in 4 of 20. None of those tests had a compound wire or SiO2. ", "lab_check": "Too few measurements could be compared to pass or fail our segregation energies at interfaces. Against the only one, a loosely measured enthalpy at Al's interface with Al₂O₃, r²SCAN bound the guest too weakly, by 57% of the measured size.", "clean_interface": {"method": "r²SCAN", "surface_cells_of_wire_and_partner": [7, 4], "angle_between_their_shortest_lattice_vectors_deg": 19.1, "wire_strain_percent": 0, "partner_principal_strains_percent": [2.4, 2.4], "wire_thickness_A": 16.7, "partner_thickness_A": 10.9, "wire_atoms_in_a_full_layer": 21, "wire_atoms_added_at_the_interface": 6, "wires_outer_layers": [{"atoms": 27, "spacing_from_the_partners_first_layer_A": 3.19}], "pairs_across_the_interface": {"Ni-O": {"shortest_A": 3.21}, "Ni-Si": {"shortest_A": 3.96}, "Si-O": {"shortest_A": 1.61, "within_2.12_A": {"pairs_per_nm2": 9.1, "mean_A": 1.64}}, "Si-Si": {"shortest_A": 3.0}}, "a_layer_of_the_wire": "It has 3 planes, over which its values are means. The outermost plane is 1.78 Å from the partner's first layer.", "work_of_separation_J_m2": 5.47, "parted_face": "The faces keep the interface's own arrangement or number of atoms, so they aren't both perfect.", "work_of_adhesion_against_a_perfect_face_J_m2": 4.78, "work_of_parting_one_layer_within_the_wire_J_m2": 2.41, "bonds_that_the_partners_bare_face_formed_A": {"O-O": [1.45, 1.45]}, "partner": "Every layer of it has distorted, by 0.23 to 0.83 Å.", "found_by": "learned potentials' searches over translations and the number of the wire's formula units, with the lowest forms relaxed in r²SCAN. The orientation and termination were chosen, and the interface was kept sharp.", "antisites": "The clean interface already has Ni on a site of the crystal's Si (2.4 Å from the plane). Sites here are named by their atoms in the clean cell. So a guest or vacancy in such an atom's place is really on the other sublattice, and its binding includes that antisite's removal, while the other element in its place restores the crystal's order."}, "doubts": ["Some of these results are doubtful; see the notes after them."], "in_the_perfect_crystal": [{"form": "in place of Ni", "r²SCAN": {"site_without_the_guest": {"neighbours": "8 Si at a mean 2.33 Å", "Voronoi_volume_A3": 11.0}, "guest_to_neighbours_A": {"Si": [2.44, 2.44, 2.44, 2.44, 2.44, 2.44, 2.44, 2.44]}, "guest_Voronoi_volume_A3": 12.6, "largest_move_of_the_host_A": 0.11, "guest_Bader_charge_e": 0.21}}], "at_the_interface": [{"form": "in place of Ni, 2.4 Å from the plane (the roomiest site)", "such_places_per_nm2": 1.14, "r²SCAN": {"site_without_the_guest": {"neighbours": "4 Si at a mean 2.34 Å and 4 Ni at a mean 2.43 Å", "Voronoi_volume_A3": 13.3}, "guest_to_neighbours_A": {"Ni": [2.3, 2.36, 2.39, 2.44], "Si": [2.34, 2.53, 2.59, 2.76]}, "guest_Voronoi_volume_A3": 15.4, "largest_move_of_the_host_A": 0.59, "guest_Bader_charge_e": 0.24, "segregation_energy_eV": -2.88}}, {"form": "in place of Ni, 3.0 Å from the plane", "such_places_per_nm2": 1.14, "r²SCAN": {"site_without_the_guest": {"neighbours": "6 Si at a mean 2.28 Å and 2 Ni at a mean 2.63 Å", "Voronoi_volume_A3": 12.1}, "guest_off_that_site_A": 0.38, "guest_to_neighbours_A": {"Ni": [2.2, 2.68], "Si": [2.38, 2.39, 2.47, 2.48, 2.52, 2.54]}, "guest_Voronoi_volume_A3": 13.8, "largest_move_of_the_host_A": 0.23, "guest_Bader_charge_e": -0.08, "segregation_energy_eV": -1.0}}, {"form": "in place of Ni, 3.0 Å from the plane (the tightest site)", "such_places_per_nm2": 1.14, "r²SCAN": {"site_without_the_guest": {"neighbours": "8 Si at a mean 2.33 Å", "Voronoi_volume_A3": 11.0}, "guest_to_neighbours_A": {"Si": [2.37, 2.38, 2.39, 2.41, 2.44, 2.49, 2.52, 2.56]}, "guest_Voronoi_volume_A3": 12.8, "largest_move_of_the_host_A": 0.19, "guest_Bader_charge_e": -0.34, "segregation_energy_eV": 0.17}}], "lowest_form": {"segregation_energy_eV": {"r²SCAN": -2.88, "PBEsol": -2.67, "RPBE": -2.29}, "agreement": "The methods agree on the sign. In r²SCAN, PBEsol and RPBE the interface binds the guest. They span 0.59 eV, or 20% of the largest."}, "cohesion": {"method": "The cell is parted between its two materials by 13 Å of vacuum, with a dipole correction, and relaxed. The change in the work of separation is the guest's energy on the faces less that in its lowest form at the interface (Rice and Wang's measure), so a positive one strengthens it and a negative one embrittles it. This is ideal brittle parting, with no plasticity, and it matters only as far as the guest gathers there. r²SCAN relaxed 1 of the potential's forms on the faces. The two materials stay joined at the cell's second interface.", "lab_check": "This sort missed its lab check, of the sign of a guest's effect on adhesion. With the guest in the lowest form that counted on either face, r²SCAN (in some cases r²SCAN+rVV10) had the right sign in 12 of 13 cases where it lowers a measured adhesion, and in 6 of 11 where it raises one (3 of 11 before we found values on oxides' faces unsound, and stopped counting them). With the guest kept on the wire's face those were 9 of 13 and 9 of 11. Most of the measurements are loose, and a bare face can be far more reactive than a real one.", "doubts": ["The bare oxygen-rich face is far more reactive than a real one, and the lowest way of pairing its oxygens wasn't searched for.", "Some of these results are doubtful; see the notes after them."], "with_the_guest_on_the_face_of_the_wire": {"form": "in place of Ni, 1.7 Å beneath the outermost plane of the face of NiSi2, though open to the vacuum", "r²SCAN": {"site_without_the_guest": {"neighbours": "4 Si at a mean 2.31 Å and 4 Ni at a mean 2.43 Å", "Voronoi_volume_A3": 15.8}, "guest_off_that_site_A": 0.42, "guest_to_neighbours_A": {"Ni": [2.29, 2.3, 2.34, 2.4], "Si": [2.59, 2.6, 2.81, 3.09]}, "largest_move_of_the_host_A": 1.24, "guest_Bader_charge_e": 0.37, "change_in_work_function_eV": -0.12, "segregation_energy_eV": -3.84}}, "with_the_guest_on_the_face_of_the_other_material": "No value is given. That parting may be the easier one.", "notes_on_the_results": {"doubts": ["In r²SCAN, PBEsol and RPBE, on the faces, the cell without the guest is magnetic, and the guest can change its moments.", "The clean NiSi2 parts more easily within itself, so this isn't where the joint would break, and its own atoms may also gain by staying on the other face.", "So its faces are metastable, and the value of a guest that disturbs them is unsure by up to about 1.2 eV."]}}, "structure": {"about": "The lowest form at the interface, relaxed in r²SCAN, in Å, from the guest outwards. The interface is normal to z.", "cell": [[9.52, 3.298, 0.0], [-7.616, 6.596, 0.0], [-0.165, -0.34, 27.524]], "atoms": "Si 0.00 0.00 0.00; Ni 0.11 -2.18 -0.72; Si -0.39 0.51 2.25; Ni -1.86 1.20 -0.82; Ni 1.90 1.23 -0.77; Ni -0.08 2.28 0.86; Si -1.79 -1.04 -1.45; Si 2.00 -0.99 -1.31; Si 0.03 2.31 -1.51; O 0.54 -0.52 3.11; O -1.86 0.46 2.98; Si -1.82 -3.17 0.13; Si 0.08 -2.13 -2.99; Si -3.70 0.08 -0.02; Si -1.84 1.19 -3.06; Si 1.95 1.20 -3.03; Si 2.06 -3.21 0.04; Si 3.84 0.21 0.14; Si -1.95 3.33 0.10; Si 2.06 3.34 0.11; Ni -3.69 -2.11 -0.76; Ni -1.81 -1.02 -3.81; Ni 1.99 -1.01 -3.72; Ni 0.05 2.33 -3.82; Ni 3.93 -2.05 -0.68; Si 0.89 -1.81 4.03; Ni 0.10 4.49 -0.43; Si 0.10 0.10 -4.52; O 2.66 1.71 3.24; Si 0.05 -4.36 -1.36; Si -0.08 4.16 2.01; Si -3.75 2.32 -1.44; O 1.67 -2.97 3.22; Si 3.89 2.22 -1.46; Si 3.91 1.49 2.18; Si -2.81 1.43 3.86; O -0.44 -2.53 4.56; Si -3.73 -2.12 -3.02; O 1.14 4.08 3.12; O -3.61 2.51 2.93; Si 1.90 2.93 4.01; Si 0.08 4.49 -2.87; Si 3.91 -2.09 -2.96; O 0.79 2.18 4.91; O 1.81 -1.30 5.24; O -1.87 2.26 4.89; Si -5.51 0.47 1.47; Ni 0.04 -4.33 -3.75; Ni -5.63 1.14 -0.83; Ni -3.74 2.31 -3.80; Si 1.95 -3.20 -4.51; Si -1.82 -3.22 -4.56; Si -3.73 0.08 -4.53; Ni 3.87 2.26 -3.81; Si 3.90 0.06 -4.52; Si -1.84 3.40 -4.57; Si 1.98 3.38 -4.57; O 5.20 0.89 2.98; O -3.88 0.49 4.65; Si 5.85 -1.01 -1.33; Si -5.10 2.67 2.25; Si -0.54 2.09 5.82; O 4.29 -1.09 4.38; Si -1.82 -1.02 -6.12; Si 1.98 -1.01 -6.07; Si -5.64 1.17 -3.07; Si 0.06 2.32 -6.13; O -0.59 0.63 6.51; Si -1.49 -3.01 5.68; Si 3.33 -0.99 5.68; Si 5.65 -0.47 3.76; Ni 0.09 0.11 -6.83; Ni 5.83 -1.03 -3.75; O 6.37 -1.54 2.76; O -1.70 -1.80 6.71; O 3.37 0.47 6.37; Si 0.05 -4.32 -6.10; Si -3.74 2.30 -6.11; Si 3.88 2.28 -6.12; Si -1.12 -0.53 7.51; O -0.48 3.28 6.89; Si -5.14 0.65 5.67; Ni 1.95 -3.20 -6.83; Ni -3.73 0.09 -6.85; Ni -1.83 -3.22 -6.90; O -1.00 -4.35 6.46; Ni 3.89 0.08 -6.85; Si 0.07 -2.08 -7.63; Ni -1.85 3.41 -6.91; Si -1.82 1.19 -7.63; Ni 1.98 3.38 -6.91; Si 1.99 1.17 -7.67; O 3.80 -2.11 6.73; O -6.52 0.48 4.85; O 6.63 -0.06 4.96; O -5.00 2.13 6.29; Si 5.80 -1.01 -6.09; O 0.13 -0.99 8.42; Si 3.78 1.52 7.54; O -5.15 -0.44 6.84; O -2.37 0.02 8.36; Si -3.74 -2.10 -7.64; Si 3.18 -3.44 7.41; Si 3.85 -2.10 -7.66; Si 0.17 4.60 7.56; Si 0.07 4.48 -7.69; O 2.48 1.85 8.47; O 1.90 -3.03 8.29; Si 0.07 0.10 -9.19; O -3.23 2.51 8.27; Si 1.03 -2.06 9.24; Si -5.63 1.20 -7.63; O 1.25 4.14 8.68; Si -3.01 1.22 9.24; O 4.95 0.92 8.44; Si -3.72 0.10 -9.19; Si 1.97 -3.18 -9.19; Si -1.84 -3.21 -9.24; Si 3.88 0.10 -9.21; Si -1.85 3.41 -9.24; Si 1.99 3.37 -9.25; Si 1.77 2.86 9.52; Ni 0.06 -2.07 -9.92; Ni -1.83 1.20 -9.91; Ni 1.98 1.15 -9.99; O 2.07 -1.21 10.14; O 0.02 -3.07 10.03; O 0.50 2.19 10.28; O 6.59 -1.15 8.20; O -1.99 1.44 10.46; O -2.63 -2.68 10.11; O -4.49 0.92 9.80; Ni -3.74 -2.08 -9.94; Ni 3.84 -2.08 -9.96; Si 5.81 -0.19 9.22; Ni 0.08 4.46 -10.01; Si -1.84 -0.98 -10.78; Si 0.06 2.24 -10.79; Si 1.93 -1.03 -10.92; O 4.78 -1.13 10.03; Si -1.25 -2.72 10.97; Ni -5.60 1.21 -9.93; Si 0.11 -4.26 -10.67; Si -0.72 1.94 11.31; Si 3.48 -1.26 10.96; Si 3.87 2.31 -10.71; Si -3.71 2.31 -10.79; O -0.85 -1.28 11.57; Si 5.76 -0.99 -10.74; Si -5.36 0.72 11.14; Si -1.83 1.22 -12.33; Si 0.01 -2.12 -12.34; O 3.53 -0.04 12.04; O 3.53 -2.68 11.74; O -0.25 0.93 12.53; O -6.72 -0.01 10.68; O -1.28 3.23 12.13; Si 1.92 1.08 -12.42; O -1.54 -3.75 12.18; O -4.43 -0.22 12.10; Si -0.33 -0.69 13.03; Si 3.83 -2.04 -12.36; Si -3.76 -2.04 -12.41; Si 0.01 4.49 -12.39; Ni -1.87 -0.94 -13.03; Ni 0.07 2.29 -13.02; O -5.80 2.07 11.94; Ni 1.85 -1.14 -13.26; Ni 0.02 -4.32 -12.85; Si 2.57 -3.39 12.89; Si -5.60 1.25 -12.35; Ni 3.83 2.29 -12.92; Ni -3.67 2.38 -13.05; Si 3.65 -0.20 13.68; Si -1.96 3.22 13.65; Si 2.01 3.44 -13.63; Ni 5.73 -0.93 -12.97; Si -3.96 -0.19 13.68; Si -2.01 -3.55 13.75"}, "notes_on_the_results": {"doubts": ["The clean interface is only metastable. "]}, "run_times": ["relaxations with the learned potential PET-MAD, which propose the guest's sites, 3 runs (96 to 179 atoms): 72 to 615 s each on 16 vCPUs (AMD EPYC, Intel Xeon).", "r²SCAN relaxation, 8 runs (96 to 179 atoms): 119 to 537 s each on 8 vCPUs (AMD EPYC, Intel Xeon).", "r²SCAN single point, with a search for lower electronic states, in the DFT code, 2 runs (96 atoms): 524 to 664 s each on 8 vCPUs (AMD EPYC).", "PBEsol stresses of the perfect crystal, for its lattice, in the DFT code (3 atoms): 6 s on 16 vCPUs (AMD EPYC).", "PBEsol single point, with a search for lower electronic states, in the DFT code, 2 runs (96 atoms): 249 to 288 s each on 8 vCPUs (AMD EPYC, Intel Xeon).", "RPBE stresses of the perfect crystal, for its lattice, in the DFT code (3 atoms): 6 s on 16 vCPUs (AMD EPYC).", "RPBE single point, with a search for lower electronic states, in the DFT code, 2 runs (96 atoms): 305 to 368 s each on 8 vCPUs (AMD EPYC, Intel Xeon).", "r²SCAN single point, with a search for lower electronic states, in the DFT code, 4 runs (179 atoms): 694 to 811 s each on 16 vCPUs (AMD EPYC).", "PBEsol single point, with a search for lower electronic states, in the DFT code, 2 runs (179 atoms): 410 to 597 s each on 16 vCPUs (AMD EPYC, Intel Xeon).", "RPBE single point, with a search for lower electronic states, in the DFT code, 2 runs (179 atoms): 441 to 450 s each on 16 vCPUs (AMD EPYC).", "r²SCAN relaxation, 3 runs (179 atoms): 695 to 2,073 s each on 16 vCPUs (AMD EPYC).", "r²SCAN single point, with a search for lower electronic states, in the DFT code (179 atoms): 125 s on one H100.", "r²SCAN single point, with a search for lower electronic states, in the DFT code (179 atoms): 118 s on one H200.", "PBEsol single point, with a search for lower electronic states, in the DFT code, 2 runs (179 atoms): 73 to 77 s each on one H200.", "RPBE single point, with a search for lower electronic states, in the DFT code, 2 runs (179 atoms): 77 s each on one H200."]}